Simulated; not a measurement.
{"formula": "CeCo3B2", "space_group": "P6/mmm", "property": "relaxed structure and ground state", "method": {"name": "r²SCAN", "program": "dft", "in_general": "The crystal is relaxed with density functional theory in a plane-wave PAW code, using r²SCAN, a meta-GGA functional, with spin. DFT starts from a learned potential's guess (PET-MAD or PET-OMat) where that lies near the starting structure, and from the starting structure too where the guess goes far. A few collinear magnetic orders are tried wherever a moment survives, and the relaxation keeps the starting symmetry unless such an order lowers it. All this is at 0 K, for perfectly ordered crystals, without zero-point energy, spin–orbit coupling, a Hubbard U or long-range dispersion forces.", "caveats": ["In our tests r²SCAN made most magnetic metals' net moments too large, a few by over half. A weak moment can be several times too large, and even a large one may not be real.", "r²SCAN puts the magnetic metals Cr, Fe and Co too low in energy beside many of their compounds, so one that has been made can seem unstable, most of all where that element is among its competing phases. In our tests, the formation energies of CoSb, Co₂P, Zr₂Co, HfCo₂, FeGe, FeSi and Cr₃Si lay about 0.1 to 0.2 eV per atom above measured ones, but those of Pt's alloys with Cr or Fe (CrPt₃, FePt, FePt₃ and Fe₃Pt) lay about as far below."]}, "notes": ["r²SCAN leaves the 4f electron of trivalent Ce at the Fermi level, which can make an insulator a metal. A partly filled 4f shell has several states in r²SCAN, and a calculation can end in one that is up to 0.1 eV per atom above the lowest. r²SCAN puts the magnetic metals Cr, Fe and Co too low in energy beside many of their compounds, so one that has been made can seem unstable, most of all where that element is among its competing phases. In our tests, the formation energies of CoSb, Co₂P, Zr₂Co, HfCo₂, FeGe, FeSi and Cr₃Si lay about 0.1 to 0.2 eV per atom above measured ones, but those of Pt's alloys with Cr or Fe (CrPt₃, FePt, FePt₃ and Fe₃Pt) lay about as far below.", "In our tests r²SCAN made most magnetic metals' net moments too large, a few by over half. A weak moment can be several times too large, and even a large one may not be real."], "values": {"volume_Å3_per_atom": 10.98, "density_g_per_cm3": 8.53, "formation_energy_eV_per_atom": -0.392, "cohesive_energy_eV_per_atom": 5.48, "band_gap_eV": 0.0, "magnetic_order": "ferrimagnetic", "net_spin_moment_μB_per_formula_unit": 0.01, "largest_atomic_spin_moment_μB": 0.73}, "structure": {"cell": {"a": 5.124, "c": 2.897}, "sites": [["Ce", "1a", 0, 0, 0], ["Co", "3g", 0.5, 0, 0.5], ["B", "2c", "1/3", "2/3", 0]], "relaxed_in": "r²SCAN", "starting_structure": "a measured one from the Crystallography Open Database", "before_relaxation": {"space_group": "P6/mmm", "cell": {"a": 5.061, "c": 3.038}, "sites": [["Ce", "1a", 0, 0, 0], ["Co", "3g", 0.5, 0, 0.5], ["B", "2c", "1/3", "2/3", 0]]}}, "measured": ["Measured at an unlisted temperature: a = 5.061 Å and c = 3.038 Å (Monatshefte für Chemie 104, 1623, 1973; COD 1510931). The relaxed volume is 2.2% smaller."], "notes_on_the_results": {"notes": ["Relaxed CeCo₃B₂: space group P6/mmm, 6 atoms in the primitive cell, 10.98 Å³ per atom, 8.53 g/cm³", "Neighbours: Ce has 2 Ce at 2.90 Å, 12 Co at 2.94 Å and 6 B at 2.96 Å. Co has 4 B at 2.07 Å, 4 Co at 2.56 Å and 4 Ce at 2.94 Å [2 more Co at 2.90 Å]. B has 6 Co at 2.07 Å and 3 Ce at 2.96 Å [BCo₆Ce₃ tricapped trigonal prism].", "Formation energy: −0.392 eV per atom, from fcc Ce (space group Fm-3m), ferromagnetic fcc Co (space group Fm-3m, lower in r²SCAN than its usual form) and α-rhombohedral B (space group R-3m).", "Magnetism: ferrimagnetic, with a net moment of 0.01 μB per formula unit (μ₀M = 0.001 T). Co spins are opposed in 2/3 of the Co–Co pairs at 2.56 Å and in none at 2.90 Å. The moments within atomic spheres, whose radii are about 0.4 of each atom's shortest bond and so grow with it, are Ce 0.54; Co 0.70 and −0.73 μB.", "This is the lowest state found from 14 collinear starts. On one structure close to the final one, rougher runs with fewer k-points give the states these energies in meV per Ce or Co atom, by the share of pairs that are opposed: this order (2/3 of Co–Co at 2.56 Å and 2/3 of Ce–Co at 2.94 Å), −9.8; Ce opposed to Co (none of Co–Co at 2.56 Å and all of Ce–Co at 2.94 Å), 0. With each relaxed and with the full k-points, this state lies 24 meV per Ce or Co atom below the state without moments.", "This order strains the crystal by up to 0.3%, which is averaged out in the structure above.", "Band gap (r²SCAN): none, so it is a metal. The density of states at the Fermi level, averaged over about 0.1 eV, is 0.42 per eV per atom. Its spin polarisation is 40%, in favour of the spin of the positive moments."]}, "run_times": {"this_calculation": ["r²SCAN single point, 19 runs: from 10 s (6 atoms, 588 k-points, spin-polarised, light settings) to 2.5 min (12 atoms, 288 k-points, spin-polarised, light settings) on 4 vCPUs, summing to 13 min.", "r²SCAN single point, 3 runs (spin-polarised): from 75 s (12 atoms, 288 k-points, light settings) to 1.7 min (12 atoms, 850 k-points) on 16 vCPUs (Intel Xeon), summing to 4.5 min.", "r²SCAN relaxation (6 atoms, 768 k-points, 6 steps): 47 s on 4 vCPUs (Intel Xeon).", "r²SCAN relaxation, 4 runs (spin-polarised): from 32 s (6 atoms, 1,700 k-points, 6 steps) to 1.8 min (12 atoms, 270 k-points, 7 steps) on 16 vCPUs, summing to 4.9 min.", "r²SCAN single point with band energies (6 atoms, 1,700 k-points, bands at 509 k-points, spin-polarised): 49 s on 16 vCPUs (AMD EPYC).", "Together these used 3.7 vCPU-hours."]}}